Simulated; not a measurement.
{"formula": "CdZn3Se4", "space_group": "P-43m", "property": "point defect", "of": {"defect": "interstitial H"}, "method": {"name": "r²SCAN supercell at one k-point, searched from several starting structures in PBEsol, corrected for its size, and set against HSE06's band edges", "program": "VASP 6.6.1, with our DFT code for the band edges and the permittivity, and pydefect 0.10.1 for the correction", "known_error": "Hydrogen's levels were 0.07 eV from measured ones on average in eight semiconductors; formation energies were 0.5 eV off for Schottky and Frenkel pairs, nearly all in halides, and a like calculation of neutral oxygen vacancies was 0.8 eV off."}, "notes": ["Charges from +1 to −1 were calculated, in a supercell of 48 atoms whose images lie 10.0 Å apart. There, at one mean-value k-point, away from Γ, VASP relaxed ten defect structures with PBEsol, and then, with r²SCAN, the best at each charge that the defect held. A relaxation stops, often at its first step in the second functional, once it is predicted to gain under 4 meV more in the first or 8 meV in the second, and that gain is counted. One that runs out of steps may have up to 50 meV left. The size correction (after Kumagai and Oba) uses a static permittivity of 9.7.", "H₂ is taken as no richer than at 1000 K and 1 bar, and all else is at 0 K.", "Only its likeliest places were calculated, so a lower one may have been missed. Only the nearest neighbours are listed, so longer bonds may be left out.", "The remaining notes are on the crystal's structure and ground state.", "The gap in r²SCAN is typically 20 to 30% too narrow, by our tests."], "caution": "Some of these results are doubtful; see the notes after them.", "values": {"host_band_gap_eV": 2.1, "stable_charges": [1, -1], "transition_levels": [{"charges": "+1/-1", "above_valence_band_eV": 1.62, "below_conduction_band_eV": 0.48}], "formation_energy_with_fermi_level_at_valence_band_top_eV": {"+1": 0.72, "-1": 3.96}, "formation_energy_with_fermi_level_in_mid_gap_eV": 1.77, "growth_for_these_energies": {"favours_the_defect": "most", "chemical_potentials_from_elements_at_0_K_eV": {"H": -0.71}, "in_equilibrium_with": ["H₂ gas at 1000 K and 1 bar"]}}, "structure": {"cell": {"a": 5.783}, "sites": [["Cd", "1a", 0, 0, 0], ["Zn", "3c", 0, 0.5, 0.5], ["Se", "4e", 0.2615, 0.2615, 0.2615]], "relaxed_in": "r²SCAN", "starting_structure": "a calculated one from the Materials Project"}, "ground_state": {"method": "r²SCAN", "program": "our DFT code", "energy_above_hull_meV_per_atom": 14, "magnetic_order": "none"}, "notes_on_the_results": {"notes": ["Aligned by the mean electrostatic potential, HSE06's valence-band top lies 0.32 eV below r²SCAN's, and its conduction-band bottom 0.21 eV above r²SCAN's, whose gap is 1.57 eV with the supercell's settings. Unless it is said below, a deep level stays put while those edges move, so its depth changes by that edge's shift.", "The level (+1/−1) takes more than one electron at once (negative U), and there the charge 0 lies 0.33 eV higher with its electron self-trapped (and its self-interaction taken out).", "At a charge of +1, it has 1 Se at 1.49 Å, and one Zn atom has moved 0.7 Å away from it. At a charge of −1, it has 2 Zn at 1.76 to 1.79 Å, and 2 Zn atoms have moved 0.6 to 0.7 Å towards it.", "These further numbers aren't settled. The distortion that traps the electron costs 0.98 eV, so that its light would peak at 0.97 eV.", "With the Fermi level at the valence-band top, the formation energy is 2.67 eV at a charge of 0. By these runs that charge is never stable.", "The remaining notes are on the crystal's structure and ground state.", "Learned potentials relaxed some other structures of this formula and put them higher, and DFT didn't calculate them, so one may still be lower."]}, "run_times": {"this_property": ["Our DFT code, r²SCAN single point (8 atoms, 54 k-points): 6 s on 4 vCPUs (Intel Xeon).", "Our DFT code, HSE06 single point (8 atoms, 54 k-points): 16 s on 16 vCPUs (Intel Xeon).", "Our DFT code, r²SCAN single point with band energies (8 atoms, 5×5×5 k-mesh, bands at 4 k-points): 6 s on 4 vCPUs (Intel Xeon).", "Our DFT code, r²SCAN DFPT Γ-point phonons, permittivity and Born charges with their ground state (8 atoms, 5×5×5 k-mesh, 7×7×7 k-mesh for the density and further k-points of its own for the field's response): 54 s on 16 vCPUs (Intel Xeon).", "pydefect, finite-size charge corrections, 14 runs: 2 to 4 s each on 4 vCPUs (AMD EPYC), summing to 40 s.", "Its runs, timed or not, include those on the perfect crystal, and any on an element, but not those behind its hull of competing phases."]}}